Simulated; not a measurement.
{"formula": "HfRu", "space_group": "Pm-3m", "property": "Seebeck coefficient against doping and temperature", "of": {"carriers": "holes"}, "method": {"name": "Boltzmann equation at a constant relaxation time, on HSE06's bands with spin–orbit coupling, as our own script fitted them to its levels and r²SCAN's", "program": "The DFT code and BoltzTraP2 26.3.1", "known_error": "In our tests on five undoped semimetals at 300 K, it had the wrong sign in two, and missed the measured coefficients by 8 to 79 μV/K, while it gave another, Fe₂VAl, a false gap of about 1 eV. In later tests with the DFT code on ScAs and WSi₂, whose bands overlap by over 1 eV, it had the right signs, and missed their small coefficients by up to 7 μV/K. Our only test on a doped crystal whose bands overlap by over 0.1 eV in r²SCAN was Cu₃SbSe₄, which is really a semiconductor, and there it missed measured coefficients by up to 370 μV/K."}, "notes": ["Each mass is that of one parabolic band with as many holes and the same conductivity or Seebeck coefficient. Those are of the holes alone, and count the undoped crystal's own among them.", "While one sign of carrier conducts, the coefficient depends on how the relaxation time changes with energy, and not on its length. The second set of values has scattering in proportion to the density of states, which in doped crystals missed measurements by more, nearly always falling short, and sometimes had the wrong sign. Among undoped semimetals it had the measured sign in CoSi, NbP, NbAs, TaAs and ScAs, but on r²SCAN's bands not in Fe₂VAl.", "Doping only moves the Fermi level in the static crystal's bands, which is crude at 10²¹ per cm³. Phonon drag and polarons are left out, and whether the crystal can be so doped or so heated isn't calculated."], "caution": "Some of these results are doubtful; see the notes after them.", "values": {"seebeck_coefficient_microvolt_per_K": null}, "structure": {"cell": {"a": 3.231}, "sites": [["Hf", "1a", 0, 0, 0], ["Ru", "1b", 0.5, 0.5, 0.5]], "relaxed_in": "r²SCAN", "starting_structure": "a measured one from the Crystallography Open Database"}, "ground_state": {"method": "r²SCAN", "program": "dft", "energy_above_hull_meV_per_atom": 0, "magnetic_order": "none"}, "notes_on_the_results": {"notes": ["The fit to HSE06's levels misses by more than our check allows. So the figures are only a guide, and aren't counted as this crystal's values.", "The bands are r²SCAN's, corrected by a fit to HSE06's own levels at 107 k-points. Near the edges the fit misses a point that is left out of it by about 31 meV, on average.", "The bands have an overlap of 1.34 eV, against an overlap of 1.61 eV in r²SCAN with spin–orbit coupling. A narrow gap or an overlap can change much with the method, and these results with it.", "Within 0.3 eV of their top, the valence bands have maxima at a point near k = (0.5, 0.46, 0) (12 valleys). Here k is in the reciprocal axes of the conventional cell. Near the valence band's top the fit misses one of HSE06's own levels by 243 meV, so a valley there may be only the fit's, and the holes' masses and coefficients may be well off. Valleys with a barrier of under 15 meV between them count as one.", "BoltzTraP2 interpolated the bands from 680 k-points that symmetry leaves distinct, and misses further points in and around the overlap by about 2 meV.", "If the real crystal has a gap, even HSE06 may leave it too narrow or closed, since the structure was relaxed without one, which can move the bonds that set it.", "The undoped crystal's own electrons and holes change the coefficient by 10 μV/K or more up to 10²¹ per cm³ at 300 K, up to 10²¹ at 600 K and up to 10²¹ at 900 K, and the second set's often at heavier doping and lower temperature too. Those values hang on the overlap, and on giving electrons and holes the same relaxation time.", "The undoped values hang on the overlap, and the coefficient above all on the assumption that electrons and holes have the same relaxation time.", "The highest power factor is sought among the dopings of 10¹⁷ to 10²¹ per cm³ that give the coefficient the carriers' own sign, and leave the Fermi level within 0.5 eV of the overlap. At 300, 600 and 900 K it is still rising at one of those limits. At 300, 600 and 900 K its coefficient is under 100 μV/K in size, so the carriers' own conduction of heat would leave a poor thermoelectric."]}, "run_times": {"this_property": ["r²SCAN+SOC single point with band energies, 8 runs (2 atoms, 1,458 k-points): from 9 s (bands at 4 k-points) to 26 s (bands at 252 k-points) on 4 vCPUs (AMD EPYC), summing to 2.0 min.", "Gaussian-process model of a hybrid's correction to the bands, 5 runs: 2 s each on 4 vCPUs, summing to 10 s.", "HSE06+SOC single point with band energies, 4 runs (2 atoms, 256 k-points, light settings): from 3.5 min (bands at 20 k-points) to 5.0 min (bands at 28 k-points) on 16 vCPUs (AMD EPYC), summing to 16 min.", "BoltzTraP2, band interpolation and Boltzmann transport (2 atoms, 5 bands, 680 irreducible k-points): 46 s on 4 vCPUs (Intel Xeon).", "BoltzTraP2, band interpolation and search for valleys (2 atoms, 5 bands, 680 irreducible k-points): 44 s on 4 vCPUs (Intel Xeon).", "Together these used 4.6 vCPU-hours."]}}